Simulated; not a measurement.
{"formula": "CaPd4As3", "space_group": "P4/mmm", "property": "relaxed structure and formation energy", "method": {"name": "r²SCAN", "program": "dft", "known_error": "On compounds other than oxides and halides in our tests, it missed measured formation enthalpies by 0.06 eV per atom and volumes by 1.6% on average. Its competing phases and elements may have used any of our builds. Put on one zero, their energies agreed within 0.13 meV per atom in nine of ten, but about one magnetic run in fifty ended in another state."}, "notes": ["A learned potential took the relaxation's first steps, and DFT finished it. No distortion of lower symmetry was looked for, except any that an order of spins or orbitals brings, so the crystal may be unstable against one.", "The hull is built from a list of measured and predicted phases of these elements, in the same method. Most of those were relaxed by a learned potential and then loosely by DFT, which in a few left the potential's cell as it was.", "In our tests the cohesive energies of 22 transition metals missed by 0.4 eV per atom on average, and a compound carries its elements' errors in proportion.", "The states at the Fermi level are averaged over about 0.1 eV.", "A label such as As1 counts that element's sites, in the structure's order.", "The formation energy is relative to fcc Ca, fcc Pd (ferromagnetic in r²SCAN, unlike the real metal; the moments lower that metal by about 10 meV per Pd atom) and black As (not its usual form).", "Our list of phases has no other structure of this formula, so none was compared."], "structure": {"cell": {"a": 4.267, "c": 7.971}, "sites": [["Ca", "1a", 0, 0, 0], ["Pd", "4i", 0, 0.5, 0.3196], ["As", "1b", 0, 0, 0.5], ["As", "2h", 0.5, 0.5, 0.154]], "relaxed_in": "r²SCAN", "before_relaxation": {"source": "a calculated one from the Alexandria database", "space_group": "P4/mmm", "cell": {"a": 4.312, "c": 7.998}, "sites": [["Ca", "1a", 0, 0, 0], ["Pd", "4i", 0, 0.5, 0.3184], ["As", "1b", 0, 0, 0.5], ["As", "2h", 0.5, 0.5, 0.1553]]}}, "values": {"formation_energy_eV_per_atom": -0.622, "energy_above_hull_meV_per_atom": 49, "cohesive_energy_eV_per_atom": 4.01, "band_gap_eV": 0.0, "states_at_fermi_level_per_eV_per_atom": 0.45, "unenhanced_sommerfeld_coefficient_mJ_per_K2_per_mol_of_atoms": 1.06, "density_g_per_cm3": 7.9, "volume_Å3_per_atom": 18.15, "magnetic_order": "none", "dimensions_of_bonding": 3, "is_polar": false, "nearest_neighbours_Å": {"As–As": 2.45, "Pd–As": 2.51, "Ca–As": 3.26}, "neighbours": {"Ca": "8 As at 3.26 Å", "Pd": "4 As (2 at 2.51 and 2 at 2.57 Å) and 5 Pd (1 at 2.88 and 4 at 3.02 Å) [PdAs₄ tetrahedron, angles 107 to 117°]", "As1": "8 Pd at 2.57 Å", "As2": "1 As at 2.45 Å, 4 Pd at 2.51 Å and 4 Ca at 3.26 Å"}, "shortest_distances_of_other_pairs_Å": {"Ca–Pd": 3.32}, "lowest_mixture_of_other_formulas": [{"formula": "CaPd3As2", "space_group": "C2/m", "share_of_atoms": 0.75, "formation_energy_eV_per_atom": -0.775, "structure_is_from": "Alexandria"}, {"formula": "PdAs2", "space_group": "Pa-3", "share_of_atoms": 0.136, "formation_energy_eV_per_atom": -0.345, "structure_is_from": "the Materials Project"}, {"formula": "Pd7As3", "space_group": "R-3", "share_of_atoms": 0.114, "formation_energy_eV_per_atom": -0.376, "structure_is_by_analogy": true}], "energy_above_that_mixture_meV_per_atom": 49}, "notes_on_the_results": {"notes": ["Through its 8 As, Ca shares faces with 4 Ca, edges with 4 Ca and 8 Pd, and corners with 16 Pd. Through its 4 As, Pd shares edges with 2 Ca and 5 Pd, and corners with 4 Ca and 10 Pd (Pd–As–Pd 108 to 180°).", "The relaxed crystal is itself among the listed phases, one from Alexandria.", "No lower state came from starting with parallel spins."]}, "run_times": {"relaxation_and_ground_state": ["The learned potential PET-MAD, first guess at the structure, which DFT may not use (8 atoms): 10 s on 4 vCPUs (AMD EPYC).", "r²SCAN single point, 5 runs (8 atoms): from 10 s (216 k-points, light settings) to 17 s (216 k-points, spin-polarised, light settings) on 4 vCPUs, summing to 69 s.", "r²SCAN relaxation (8 atoms, 294 k-points, 5 steps): 16 s on 4 vCPUs (AMD EPYC).", "r²SCAN single point with band energies (8 atoms, 294 k-points, bands at 160 k-points): 15 s on 4 vCPUs (Intel Xeon).", "Together these used 7.3 vCPU-minutes."]}}